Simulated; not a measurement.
{"formula": "Zr2SbSe6", "space_group": "C2/m", "property": "one free layer's structure and bands, and the energy to peel it off the crystal", "method": {"name": "r²SCAN+rVV10", "program": "dft", "known_error": "In our tests its exfoliation energies lay within the wide scatter of measurements for three crystals and 35% under the one measurement for a fourth, and of gapless layers only graphene has been compared, whose work function it put 0.3 eV too low."}, "notes": ["The layer's values leave out spin–orbit coupling.", "The shortest contact between the crystal's layers is Se–Se.", "The layer was relaxed with about 14 Å of vacuum between its images, keeping its symmetry, and wasn't tested for distortions or unstable vibrations. Its cell is converged to about 0.3% by its stress, with any steps made between relaxations in fixed cells.", "The space group and the ground state are the bulk crystal's, as are the sizes of the errors in the later notes, though their warnings about the method hold for the layer too."], "caution": "Some of these results are doubtful; see the notes after them.", "structure": {"free_layer": {"layer_group_in_its_standard_setting": "c2/m11", "cell": {"a": 3.771, "b": 10.262, "gamma": 100.59}, "columns": ["element", "x", "y", "height_Å"], "atoms": [["Zr", 0.3301, 0.6602, -0.023], ["Zr", 0.6699, 0.3398, 0.023], ["Sb", 0.0, 0.0, 0.0], ["Se", 0.2229, 0.4458, -1.595], ["Se", 0.5601, 0.1201, -1.585], ["Se", 0.8867, 0.7735, -1.553], ["Se", 0.1133, 0.2265, 1.553], ["Se", 0.4399, 0.8799, 1.585], ["Se", 0.7771, 0.5542, 1.595]], "relaxed_in": "r²SCAN+rVV10"}, "bulk_crystal": {"cell": {"a": 17.107, "b": 3.771, "c": 7.628, "beta": 103.11}, "sites": [["Zr", "4i", 0.3294, 0, 0.6618], ["Sb", "2a", 0, 0, 0], ["Se", "4i", 0.166, 0, 0.0857], ["Se", "4i", 0.1691, 0, 0.5911], ["Se", "4i", 0.494, 0, 0.7347]], "relaxed_in": "r²SCAN+rVV10", "starting_structure": "a calculated one from the Alexandria database"}}, "values": {"exfoliation_energy_meV_per_Å2": 17.0, "exfoliation_energy_meV_per_atom": 72, "exfoliation_energy_from_a_better_stacking_meV_per_Å2": 18.8, "layer_band_gap_eV": 0.0, "layer_states_at_fermi_level_per_eV_per_atom": 0.22, "layer_work_function_eV": 5.81, "layer_magnetic_order": "none", "layer_thickness_between_outermost_nuclei_Å": 3.19, "layer_strain_when_freed_percent": 0.0, "layer_spacing_in_the_crystal_Å": 6.3, "shortest_contact_between_layers_Å": 3.63}, "ground_state": {"method": "r²SCAN+rVV10", "program": "dft", "energy_above_hull_meV_per_atom": 56, "magnetic_order": "none"}, "notes_on_the_results": {"notes": ["By an estimate from runs of rigid layers, the crystal would gain 1.8 meV/Å² by sliding its layers to another stacking."]}, "run_times": {"this_property": ["r²SCAN+rVV10 single point, 13 runs (9 atoms): from 11 s (90 k-points, cell with vacuum) to 56 s (990 k-points) on 16 vCPUs, summing to 8.0 min.", "r²SCAN+rVV10 relaxation in a fixed cell, 3 runs (9 atoms, 90 k-points, cell with vacuum): from 15 s (4 steps) to 29 s (5 steps) on 16 vCPUs (AMD EPYC), summing to 60 s.", "r²SCAN+rVV10 single point with band energies (9 atoms, 90 k-points, bands at 96 k-points, cell with vacuum): 23 s on 16 vCPUs (AMD EPYC).", "Together these used 2.5 vCPU-hours."]}}